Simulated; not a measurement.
{"formula": "Ca2AgAl7", "space_group": "P-4m2", "property": "relaxed structure and formation energy", "method": {"name": "r²SCAN", "program": "dft", "known_error": "On alloys and other crystals with few anions or none in our tests, it missed measured formation enthalpies by 0.05 eV per atom and volumes by 1.5% on average. Its competing phases and elements may have used any of our builds. Put on one zero, their energies agreed within 0.13 meV per atom in nine of ten, but about one magnetic run in fifty ended in another state."}, "notes": ["A learned potential took the relaxation's first steps, and DFT finished it. No distortion of lower symmetry was looked for, except any that an order of spins or orbitals brings, so the crystal may be unstable against one.", "The hull is built from a list of measured and predicted phases of these elements, in the same method. Most of those were relaxed by a learned potential and then loosely by DFT, which in a few left the potential's cell as it was.", "In our tests the cohesive energies of 22 transition metals missed by 0.4 eV per atom on average, and a compound carries its elements' errors in proportion.", "The states at the Fermi level are averaged over about 0.1 eV.", "A label such as Al1 counts that element's sites, in the structure's order.", "The formation energy is relative to fcc Ca, fcc Ag and fcc Al."], "values": {"formation_energy_eV_per_atom": -0.25, "energy_above_hull_meV_per_atom": 28, "cohesive_energy_eV_per_atom": 3.47, "band_gap_eV": 0.0, "states_at_fermi_level_per_eV_per_atom": 0.22, "unenhanced_sommerfeld_coefficient_mJ_per_K2_per_mol_of_atoms": 0.52, "density_g_per_cm3": 3.02, "volume_Å3_per_atom": 20.75, "magnetic_order": "none", "dimensions_of_bonding": 3, "is_polar": false, "nearest_neighbours_Å": {"Al–Al": 2.56, "Ag–Al": 2.63, "Ca–Al": 3.27}, "neighbours": {"Ca": "14 Al at 3.27 to 3.60 Å and 2 Ag at 3.52 Å", "Ag": "8 Al (4 at 2.63 and 4 at 3.02 Å) and 4 Ca at 3.52 Å [distorted cuboctahedron]", "Al1": "4 Al at 2.63 Å, 4 Ag at 3.02 Å and 4 Ca at 3.52 Å [distorted cuboctahedron]", "Al2 and Al3": "8 Al (4 at 2.67 and 4 at 3.02 Å) and 4 Ca at 3.60 Å [distorted cuboctahedron]", "Al4": "5 Al (1 at 2.56 and 4 at 2.67 Å) and 4 Ca at 3.28 Å", "Al5": "3 Al (1 at 2.56 and 2 at 2.63 Å), 2 Ag at 2.63 Å and 4 Ca at 3.27 Å"}, "lowest_mixture_of_other_formulas": [{"formula": "Ca3Ag2Al7", "space_group": "R-3m", "share_of_atoms": 0.6, "formation_energy_eV_per_atom": -0.338, "structure_is_from": "the Materials Project"}, {"formula": "Al", "share_of_atoms": 0.25}, {"formula": "CaAl2", "space_group": "Fd-3m", "share_of_atoms": 0.15, "formation_energy_eV_per_atom": -0.363, "structure_is_from": "the Materials Project"}], "energy_above_that_mixture_meV_per_atom": 7}, "structure": {"cell": {"a": 4.265, "c": 11.407}, "sites": [["Ca", "2g", 0, 0.5, 0.2457], ["Ag", "1a", 0, 0, 0], ["Al", "1b", 0.5, 0.5, 0], ["Al", "1c", 0.5, 0.5, 0.5], ["Al", "1d", 0, 0, 0.5], ["Al", "2g", 0, 0.5, 0.6403], ["Al", "2g", 0, 0.5, 0.8649]], "relaxed_in": "r²SCAN", "before_relaxation": {"source": "a calculated one from the Alexandria database", "space_group": "P-4m2", "cell": {"a": 4.287, "c": 11.423}, "sites": [["Ca", "2g", 0, 0.5, 0.2475], ["Ag", "1a", 0, 0, 0], ["Al", "1b", 0.5, 0.5, 0], ["Al", "1c", 0.5, 0.5, 0.5], ["Al", "1d", 0, 0, 0.5], ["Al", "2g", 0, 0.5, 0.6402], ["Al", "2g", 0, 0.5, 0.8645]]}}, "notes_on_the_results": {"notes": ["The crystal lies 28 meV per atom above another structure of this formula, one built by analogy with a form of Ca₂AuGa₇, in space group P4mm. That structure has a formation energy of −0.278 eV per atom and 20.6 Å³ per atom, and is listed with 10 atoms in its primitive cell. On its own mesh of k-points, that structure's gap is zero in r²SCAN.", "The relaxed crystal is itself among the listed phases, one built by analogy with a form of Ca₂AgGa₇.", "No moments survive from a start with parallel spins."]}, "run_times": {"relaxation_and_ground_state": ["The learned potential PET-MAD, first guess at the structure, which DFT may not use (10 atoms): 10 s on 4 vCPUs (Intel Xeon).", "r²SCAN single point, 4 runs (10 atoms): from 10 s (144 k-points, light settings) to 22 s (384 k-points) on 4 vCPUs (AMD EPYC), summing to 60 s.", "r²SCAN relaxation (10 atoms, 196 k-points, 6 steps): 9 s on 16 vCPUs (AMD EPYC).", "r²SCAN single point with band energies (10 atoms, 256 k-points, bands at 121 k-points): 12 s on 16 vCPUs (AMD EPYC).", "Together these used 10 vCPU-minutes."]}}